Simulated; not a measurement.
{"formula": "Y6GeTe5", "space_group": "C2/m", "property": "orbital make-up of the electronic states", "method": {"name": "r²SCAN+rVV10, with Löwdin's projections of the states", "program": "our DFT code", "known_error": "In our tests on 61 crystals, our DFT code and VASP agreed within 0.05 eV on a centre and 1 point on a share nine times in ten, but another choice of orbitals often changes a share by 10 to 60% of itself, and typically moves a centre by 0.1 eV, or by 0.3 for an early metal's d and 0.7 for a metal's p."}, "notes": ["Our DFT code projects the states on free atoms' orbitals, made orthogonal by Löwdin's method, and our own script averages over energy, so counts and shares are approximate.", "A shell's centre is the mean energy of the middle 80% of its filled states, over all its element's atoms, and its marks are the means around their 10% and 90% points. Its count includes its share of the bonds, so a formally empty shell has one too.", "Energies are from the Fermi level, and states are counted down to −17 eV. A shell may have gaps between its marks, so its centre is a mean and needn't be a level. Weight in a distant band can pull a mark far out, and the centre too.", "Densities of states are of both spins, and are converged to about 5%, except beside narrow peaks and in dips. Those at the Fermi level are averaged over about 0.1 eV, so beside a steep edge they take in its tail.", "The rest of the states lies in shells that aren't named, such as most elements' outer s, or in no orbital, as between the atoms. Most metals' empty p shells aren't projected on, so their neighbours' counts and shares take in part of that weight.", "The d shell of Y is wide enough to take in part of the neighbours' states, so its weight in the filled states and at the Fermi level can be too high.", "These states are calculated without spin–orbit coupling, which would split Te 5p."], "structure": {"cell": {"a": 7.491, "b": 12.954, "c": 7.475, "beta": 109.43}, "sites": [["Y", "4i", 0.2261, 0, 0.7615], ["Y", "8j", 0.2303, 0.1541, 0.2319], ["Ge", "2a", 0, 0, 0], ["Te", "2d", 0, 0.5, 0.5], ["Te", "4g", 0, 0.3352, 0], ["Te", "4h", 0, 0.1751, 0.5]], "relaxed_in": "r²SCAN+rVV10", "starting_structure": "a calculated one from the Alexandria database"}, "values": {"filled_shells": {"Y 4d": {"electrons_per_atom": 2.2, "centre_eV": null, "lower_mark_eV": null, "upper_mark_eV": -0.3}, "Ge 4s": {"electrons_per_atom": 1.3, "centre_eV": -8.81, "lower_mark_eV": -8.9, "upper_mark_eV": -8.0}, "Ge 4p": {"electrons_per_atom": 3.2, "centre_eV": -2.36, "lower_mark_eV": -3.8, "upper_mark_eV": -2.1}, "Te 5s": {"electrons_per_atom": 1.6, "centre_eV": -12.76, "lower_mark_eV": -13.1, "upper_mark_eV": -12.4}, "Te 5p": {"electrons_per_atom": 4.6, "centre_eV": -4.42, "lower_mark_eV": -5.6, "upper_mark_eV": -3.3}}, "states_at_the_fermi_level_per_eV_per_atom": 0.45, "mean_states_per_eV_per_atom_in_ranges_from_the_fermi_level": {"−1.5 to 0 eV": 0.22, "−0.3 to 0 eV": 0.44, "0 to 0.3 eV": 0.47, "0 to 1.5 eV": 0.71}, "shares_at_the_fermi_level_percent": {"Y 4d": 86, "Te 5p": 6, "Ge 4p": 1, "the rest": 6}, "states_at_the_fermi_level_per_eV_per_atom_of_its_element": {"Y 4d": 0.78, "Ge 4s": 0.004, "Ge 4p": 0.058, "Te 5s": 0.005, "Te 5p": 0.069}}, "ground_state": {"method": "r²SCAN+rVV10", "program": "our DFT code", "energy_above_hull_meV_per_atom": 0, "magnetic_order": "none"}, "notes_on_the_results": {"notes": ["Part of Y 4d lies far down, among the s bands, which pull its lower mark down to −8.8 eV, and can pull its centre too, which comes out at −3.23 eV, so neither is given as a value.", "Within 1.5 eV of the Fermi level the density of states, per eV and atom and averaged over about 0.1 eV, is highest (1.18) at the upper end of that range. Within 1.5 eV of the Fermi level it is lowest (0.011) at the lower end of that range."]}, "run_times": {"this_property": ["Our DFT code, r²SCAN+rVV10 single point with density of states (12 atoms, 180 k-points, 1,210-point k-mesh for the density of states): 62 s on 16 vCPUs (AMD EPYC)."]}}